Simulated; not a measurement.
{"material": "amorphous SiO₂/largely crystalline HfO₂ with an oxide layer of 75% Tb and 25% Mg", "family": "dipole layers between amorphous silica and largely crystalline hafnia", "design": {"dopant": "Tb", "codopant": "Mg", "share": 25}, "added_cations_1e14_per_cm2": {"Mg": 1.81, "Tb": 5.44}, "method": "Learned potentials made this structure. NEP89 quenched the two films, and PET-MAD relaxed them, and then, with every mass set to 25 u, melted the middle of the stack at 5000 K, held it at 3200 K for 4.5 ps, cooled it to 1400 K in 9 ps and then to 100 K, and relaxed it. r²SCAN in our DFT code at 500 eV (PAW, Γ point, dipole correction) then relaxed it for up to 12 steps, towards 0.12 eV/Å. Atoms tagged 0 stayed where the potentials put them, and those tagged 2 moved as one body. The undoped stacks' and crystalline oxides' values were calculated beforehand in our DFT code, with the same PAW files. A threshold shift is the vacuum step of a blank, which is the same stack with a layer of HfO₂, less this stack's. The learned potential is poor for open 4f shells, so it melted Y in place of Tb, and only the DFT relaxation tells the two apart. There Tb is trivalent, with its 4f electrons held in the core, so their levels are left out of the gap.", "check_against_measurements": "This method missed its check: for six elements, differences between mean shifts were 0.32 V off, where 0.25 was allowed and predicting no change gives 0.44. That supports a large change's direction, and not its size. The other quantities are unchecked. No measured shift was compared for Tb.", "limits": "There is no silicon channel, gate metal or fixed charge, and the layer was put at the interface by hand. The potentials have no explicit long-range electrostatics. PET-MAD's energies favour large dipoles more than r²SCAN's do, so it probably exaggerates differences between layers. The slab's free faces can set its gap. The melt's height is fixed by an assumed volume for each oxide, which the added thickness mostly repeats.", "note": "This is one small glass. Its step scatters from glass to glass by 0.6 to 1.2 V, depending on the layer, so only the mean of many is a prediction. A state's shares are as our DFT code divides it among the atoms, and another division would give other shares.", "caution": "Some of these results are doubtful; see the notes after them.", "zero_of_the_shifts": "The blank only adds HfO₂ to HfO₂, which should shift nothing, yet its vacuum step lies 0.26 ± 0.05 V from that of the stack with no layer, for an unknown cause. So the zero of these shifts is unsure by about that much, and those from the blank were mostly more negative than the measured ones.", "threshold_shift_of_all_cells_V": {"mean": -0.389, "standard_error": 0.071, "cells": 128, "mean_from_the_stack_with_no_layer": -0.124}, "r2SCAN": {"vacuum_step_hafnia_less_silica_eV": -1.116, "slab_gap_eV": 4.104, "highest_filled_state_shares": {"Si": 0.0, "O": 0.94, "Hf": 0.05, "Tb": 0.0, "Mg": 0.01}, "lowest_empty_state_shares": {"Si": 0.01, "O": 0.5, "Hf": 0.37, "Tb": 0.11, "Mg": 0.01}, "threshold_shift_V": -0.125, "largest_force_left_eV_per_angstrom": 0.066, "dopants": {"Mg": {"effective_coordination_number": 4.48, "oxygen_bond_angstrom": 2.049, "share_of_its_oxygens_on_Si": 0.2, "share_of_its_oxygens_on_Hf": 0.8}, "Tb": {"effective_coordination_number": 5.58, "oxygen_bond_angstrom": 2.292, "share_of_its_oxygens_on_Si": 0.5, "share_of_its_oxygens_on_Hf": 0.54}}, "Si_O_Si_bridges": 42, "oxygens_on_one_Si": 12, "O_O_bonds": 0}, "structure_from_the_learned_potentials": {"cell_angstrom": [10.5, 10.5, 29.0], "elements": "Si Si O O O O Si Si O Si Si Si O O Si O O O O O Si Si Si O Si Si O O Si Si O Si O O O O O Si Si O O O O O O O O O O O Si O Si O O O Si O O O Si O O O O O O O O Si Si O O O O O Hf Hf Hf O O O Hf O O O O O Hf O Hf O Hf O O O O Hf O O Hf O Hf Hf Hf O O Hf Hf O Hf O O O O O Hf O O O O O Hf Hf Hf O Hf O Hf O O O O O O Hf O O O O O Hf O Hf Tb Mg O Tb Tb O Tb O O O O O Tb O O Tb O Mg O", "tags": "1110111010001000001010101001111100010000111001100100101001011110011001011121111112121222212121211222122211121122221211122121211222111122222211211111111111111111111", "positions_angstrom": [[1.451, 9.98, 12.57], [8.031, 1.148, 9.193], [1.79, 5.692, 9.584], [2.651, 1.291, 7.24], [0.842, 8.493, 12.658], [8.543, 9.59, 12.098], [4.912, 7.903, 12.366], [8.625, 1.405, 6.131], [9.15, 7.066, 12.16], [2.862, 2.906, 7.171], [1.826, 6.92, 8.523], [10.411, 3.842, 6.081], [4.758, 6.278, 12.574], [6.499, 3.457, 7.404], [7.624, 4.631, 7.448], [4.256, 3.054, 6.249], [7.015, 5.874, 6.624], [8.949, 10.359, 5.708], [6.545, 8.041, 12.432], [7.37, 8.236, 5.582], [9.126, 0.548, 11.82], [3.783, 0.12, 7.278], [2.749, 4.405, 9.941], [3.461, 9.398, 6.246], [7.971, 8.128, 11.709], [7.291, 8.768, 8.789], [8.755, 1.414, 7.774], [7.499, 3.783, 14.373], [8.446, 2.65, 13.776], [7.679, 3.969, 10.314], [8.163, 1.676, 12.503], [5.025, 4.884, 11.772], [2.096, 7.242, 5.377], [6.136, 8.044, 7.898], [7.091, 1.838, 5.644], [4.268, 1.8, 14.545], [9.135, 4.276, 6.994], [0.604, 6.722, 5.865], [6.324, 7.329, 6.435], [3.176, 3.6, 8.629], [2.043, 10.489, 14.009], [0.144, 0.577, 12.499], [7.273, 2.446, 9.799], [7.843, 4.937, 9.012], [9.776, 2.42, 5.499], [7.667, 7.984, 10.132], [1.857, 8.273, 9.453], [1.421, 3.504, 6.664], [3.222, 7.095, 7.7], [9.084, 3.958, 11.047], [3.409, 7.758, 6.222], [8.639, 8.682, 7.829], [10.307, 7.414, 13.325], [4.869, 7.239, 5.713], [4.255, 8.365, 10.893], [10.0, 7.893, 5.6], [8.78, 8.806, 6.181], [2.363, 10.12, 11.225], [7.026, 10.352, 9.036], [6.548, 4.573, 11.334], [3.682, 3.199, 14.032], [4.5, 3.664, 12.709], [1.944, 3.581, 11.025], [5.224, 0.85, 7.053], [3.758, 9.966, 8.739], [9.963, 3.242, 13.651], [4.166, 4.991, 10.428], [0.204, 5.249, 5.244], [0.657, 6.54, 7.482], [3.094, 9.189, 10.054], [5.748, 2.313, 6.532], [9.229, 0.78, 10.238], [3.874, 4.394, 15.145], [1.715, 2.58, 19.893], [7.94, 2.503, 23.751], [9.828, 4.429, 18.68], [5.917, 5.999, 18.356], [3.179, 4.22, 19.421], [3.087, 7.691, 19.603], [6.21, 9.806, 16.165], [6.829, 2.429, 20.174], [2.69, 6.008, 23.744], [8.11, 7.958, 19.848], [10.382, 2.506, 23.693], [6.621, 2.531, 16.482], [7.942, 6.002, 23.746], [2.683, 9.507, 23.748], [10.335, 7.758, 21.737], [9.086, 7.755, 23.323], [9.316, 9.696, 19.694], [6.5, 9.503, 22.223], [7.238, 4.237, 18.469], [9.087, 0.752, 23.325], [1.605, 6.024, 20.063], [7.613, 4.249, 21.934], [9.514, 7.994, 14.572], [7.043, 7.902, 18.11], [3.834, 0.754, 23.324], [5.086, 0.753, 21.739], [7.615, 0.75, 21.937], [7.769, 0.591, 16.482], [5.086, 7.752, 21.736], [3.834, 7.756, 23.32], [3.836, 4.255, 23.325], [8.182, 0.897, 19.807], [6.775, 9.462, 20.119], [9.226, 9.66, 16.882], [1.25, 6.008, 22.217], [5.492, 9.418, 18.231], [7.079, 6.176, 20.083], [6.5, 6.002, 22.222], [7.614, 7.754, 21.935], [5.086, 4.253, 21.74], [10.337, 0.754, 21.738], [1.562, 9.484, 20.002], [10.383, 6.007, 23.69], [0.525, 5.994, 18.32], [4.092, 2.299, 19.274], [4.063, 9.51, 19.757], [2.364, 7.758, 21.929], [2.365, 0.757, 21.932], [1.168, 0.666, 18.019], [6.499, 2.5, 22.224], [5.913, 2.701, 18.368], [1.247, 9.507, 22.218], [10.158, 5.798, 16.412], [2.896, 0.615, 19.25], [10.378, 9.507, 23.693], [1.25, 2.506, 22.22], [2.689, 2.507, 23.749], [9.482, 2.336, 20.073], [9.59, 7.44, 18.515], [4.729, 4.346, 17.954], [4.517, 7.616, 18.033], [5.125, 9.503, 23.691], [9.087, 4.251, 23.321], [5.131, 2.503, 23.697], [5.132, 6.007, 23.696], [7.935, 9.503, 23.756], [2.365, 4.256, 21.934], [4.16, 5.945, 19.801], [0.234, 2.553, 18.473], [10.336, 4.252, 21.735], [0.259, 9.335, 18.355], [0.598, 1.612, 14.666], [5.851, 4.249, 15.443], [6.919, 5.745, 16.436], [8.514, 7.487, 16.336], [0.318, 4.464, 12.011], [0.358, 3.032, 16.381], [8.546, 3.991, 16.652], [6.691, 0.674, 18.316], [8.763, 1.49, 14.958], [0.667, 6.041, 13.613], [2.028, 3.18, 13.938], [4.311, 8.768, 13.565], [1.531, 4.777, 15.445], [1.66, 7.798, 18.028], [3.884, 0.076, 17.479], [4.166, 10.271, 15.084], [8.919, 1.716, 17.81], [8.44, 4.059, 20.084], [2.0, 4.62, 17.808]]}, "structure_after_r2SCAN": {"cell_angstrom": [10.5, 10.5, 29.0], "elements": "Si Si O O O O Si Si O Si Si Si O O Si O O O O O Si Si Si O Si Si O O Si Si O Si O O O O O Si Si O O O O O O O O O O O Si O Si O O O Si O O O Si O O O O O O O O Si Si O O O O O Hf Hf Hf O O O Hf O O O O O Hf O Hf O Hf O O O O Hf O O Hf O Hf Hf Hf O O Hf Hf O Hf O O O O O Hf O O O O O Hf Hf Hf O Hf O Hf O O O O O O Hf O O O O O Hf O Hf Tb Mg O Tb Tb O Tb O O O O O Tb O O Tb O Mg O", "tags": "1110111010001000001010101001111100010000111001100100101001011110011001011121111112121222212121211222122211121122221211122121211222111122222211211111111111111111111", "positions_angstrom": [[1.532, 10.0, 12.521], [8.037, 1.136, 9.189], [1.764, 5.681, 9.579], [2.651, 1.291, 7.24], [0.974, 8.491, 12.544], [8.566, 9.59, 12.081], [4.977, 7.876, 12.327], [8.625, 1.405, 6.131], [9.255, 7.078, 12.101], [2.862, 2.906, 7.171], [1.826, 6.92, 8.523], [10.411, 3.842, 6.081], [4.79, 6.26, 12.54], [6.499, 3.457, 7.404], [7.624, 4.631, 7.448], [4.256, 3.054, 6.249], [7.015, 5.874, 6.624], [8.949, 10.359, 5.708], [6.618, 7.966, 12.413], [7.37, 8.236, 5.582], [9.186, 0.533, 11.785], [3.783, 0.12, 7.278], [2.757, 4.412, 9.934], [3.461, 9.398, 6.246], [8.034, 8.117, 11.683], [7.291, 8.768, 8.789], [8.755, 1.414, 7.774], [7.65, 3.896, 14.223], [8.581, 2.738, 13.649], [7.669, 3.946, 10.288], [8.244, 1.678, 12.46], [5.035, 4.887, 11.71], [2.096, 7.242, 5.377], [6.136, 8.044, 7.898], [7.091, 1.838, 5.644], [4.427, 1.788, 14.45], [9.135, 4.276, 6.994], [0.604, 6.722, 5.865], [6.324, 7.329, 6.435], [3.176, 3.6, 8.629], [2.119, 10.493, 13.961], [0.202, 0.554, 12.45], [7.258, 2.426, 9.781], [7.843, 4.937, 9.012], [9.776, 2.42, 5.499], [7.701, 7.975, 10.114], [1.882, 8.258, 9.474], [1.421, 3.504, 6.664], [3.222, 7.095, 7.7], [9.065, 3.903, 11.027], [3.409, 7.758, 6.222], [8.639, 8.682, 7.829], [10.422, 7.467, 13.255], [4.869, 7.239, 5.713], [4.317, 8.352, 10.862], [10.0, 7.893, 5.6], [8.78, 8.806, 6.181], [2.451, 10.156, 11.189], [7.026, 10.352, 9.036], [6.554, 4.583, 11.284], [3.803, 3.181, 13.978], [4.526, 3.639, 12.601], [1.967, 3.598, 11.034], [5.224, 0.85, 7.053], [3.758, 9.966, 8.739], [10.114, 3.28, 13.51], [4.163, 5.048, 10.381], [0.204, 5.249, 5.244], [0.657, 6.54, 7.482], [3.138, 9.175, 10.048], [5.748, 2.313, 6.532], [9.256, 0.754, 10.199], [4.035, 4.4, 15.051], [1.836, 2.704, 19.788], [8.116, 2.618, 23.622], [9.948, 4.548, 18.567], [6.048, 6.096, 18.229], [3.299, 4.346, 19.311], [3.205, 7.803, 19.467], [6.331, 9.891, 16.07], [6.954, 2.548, 20.039], [2.866, 6.122, 23.616], [8.243, 8.071, 19.72], [10.558, 2.62, 23.565], [6.732, 2.643, 16.353], [8.118, 6.116, 23.617], [2.86, 9.621, 23.62], [10.512, 7.873, 21.608], [9.263, 7.869, 23.195], [9.442, 9.813, 19.576], [6.676, 9.617, 22.095], [7.346, 4.341, 18.327], [9.264, 0.866, 23.197], [1.744, 6.131, 19.93], [7.789, 4.364, 21.806], [9.657, 8.139, 14.466], [7.163, 8.006, 18.002], [4.01, 0.868, 23.195], [5.262, 0.867, 21.61], [7.791, 0.865, 21.809], [7.871, 0.692, 16.376], [5.263, 7.866, 21.608], [4.01, 7.87, 23.192], [4.012, 4.369, 23.197], [8.302, 1.014, 19.679], [6.914, 9.577, 19.996], [9.343, 9.784, 16.773], [1.427, 6.122, 22.089], [5.62, 9.514, 18.136], [7.234, 6.272, 19.954], [6.676, 6.116, 22.094], [7.79, 7.869, 21.807], [5.262, 4.368, 21.612], [10.514, 0.868, 21.609], [1.696, 9.584, 19.875], [10.559, 6.121, 23.562], [0.65, 6.098, 18.185], [4.205, 2.404, 19.153], [4.195, 9.623, 19.651], [2.54, 7.873, 21.801], [2.541, 0.872, 21.804], [1.279, 0.784, 17.908], [6.675, 2.614, 22.095], [6.018, 2.807, 18.236], [1.424, 9.622, 22.09], [10.269, 5.908, 16.298], [3.022, 0.725, 19.131], [10.554, 9.622, 23.565], [1.427, 2.621, 22.092], [2.865, 2.621, 23.621], [9.598, 2.456, 19.975], [9.722, 7.553, 18.4], [4.838, 4.458, 17.863], [4.632, 7.73, 17.906], [5.301, 9.617, 23.563], [9.263, 4.366, 23.193], [5.307, 2.617, 23.569], [5.309, 6.121, 23.568], [8.112, 9.618, 23.628], [2.541, 4.371, 21.806], [4.293, 6.07, 19.688], [0.342, 2.666, 18.39], [10.513, 4.367, 21.607], [0.383, 9.446, 18.241], [0.692, 1.642, 14.631], [6.005, 4.364, 15.284], [7.024, 5.854, 16.312], [8.635, 7.57, 16.229], [0.312, 4.617, 11.863], [0.441, 3.139, 16.299], [8.68, 4.06, 16.516], [6.8, 0.778, 18.195], [8.871, 1.634, 14.887], [0.752, 6.087, 13.556], [2.158, 3.145, 13.954], [4.387, 8.732, 13.529], [1.667, 4.832, 15.354], [1.777, 7.911, 17.895], [3.988, 0.172, 17.379], [4.26, 10.273, 15.027], [9.013, 1.836, 17.712], [8.533, 4.179, 19.936], [2.128, 4.731, 17.686]]}, "notes_on_the_results": {"known_limit": "Where our DFT code holds a lanthanide's 4f shell in the core, it uses pslibrary's PAW files with an added f projector. That projector was set by agreement with VASP, so a repeat in VASP isn't wholly independent. "}, "run_times": ["melt and quench of 2 cells with the learned potential PET-MAD, 64 runs (163 atoms): 2,876 to 5,284 s each on 4 vCPUs (AMD EPYC, Intel Xeon).", "r²SCAN relaxation in our DFT code, 128 runs (163 atoms): 132 to 1,214 s each on 16 vCPUs (AMD EPYC, Intel Xeon).", "HSE06 single point in our DFT code, 4 runs (163 atoms): 536 to 1,090 s each on 16 vCPUs (AMD EPYC, Intel Xeon)."]}